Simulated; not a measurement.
{"title": "Be in place of Ga, by its depth in GaSb(110)", "sort": "surface segregation", "process": "epitaxy on GaSb from the vapour, or its doping, pretreatment or contamination", "equation": "Be (deep) + Ga (shallow) → Be (shallow) + Ga (deep)", "surface": "GaSb(110): unreconstructed, and the face of cleavage rather than the usual one of growth. It is clean.", "series": [{"series": "surface segregation, as the dopant changes (its sublattice: cation sites; crystal: GaSb; face: (110); cover: none)", "what_changes": "the dopant", "here": "Be"}, {"series": "surface segregation, as the crystal changes (dopant: Be; its sublattice: cation sites; face: (110); cover: none)", "what_changes": "the crystal", "here": "GaSb"}], "method": {"slab": "The slab has 9 atomic layers, and was built at the bulk's r²SCAN+rVV10 lattice constants. Its lowest layer is held, as is the underside's ending of H. The top's reconstruction and cover were chosen, and weren't tested against others. The dopant was relaxed from the lattice's sites. No other form, such as an interstitial, was searched for. For this record DFT relaxed all but the 24 held atoms of the slab's 120 (BeGa₅₃Sb₅₄H₁₂), in a periodic cell of 12.95 by 12.21 Å at 90° (1.58 nm²) that is 32.5 Å high.", "dft": "Plane-wave PAW DFT in our DFT code, with a cutoff of 510 eV (around which the plane waves fade out), a 2×2 mesh of k-points shifted from Γ by 0.5 and 0.5 of a step, Gaussian smearing of 0.02 eV and a dipole correction. Structures were converged on r²SCAN+rVV10's own forces, to 0.03 eV/Å unless a doubt says otherwise, by our optimiser, in which a learned potential only chooses the next point. Each energy is then a single point with a search for lower electronic states, magnetic ones included. The values in HSE06-D3(BJ), rev-vdW-DF2 and RPBE are such single points on r²SCAN+rVV10's structures, and not those methods' own minima or saddles. RPBE has no dispersion term, so can put a state that dispersion binds, as it does a large adsorbed molecule, far too high.", "search": "Each slab was relaxed by DFT from the built lattice, with no search for rebuilt forms, so a lower form may exist."}, "known_errors": ["This sort of step missed our check against measurements. Against 6 measured segregation enthalpies on Si(001) and Ge(001), r²SCAN+rVV10 was off by 0.29 eV on average (53% of their mean size), and too low in 4. On the same structures the error was 0.30 eV (53%) in HSE06-D3(BJ), 0.26 eV (47%) in rev-vdW-DF2, 0.28 eV (51%) in RPBE. Of 9 differences over 0.3 eV between those cases, r²SCAN+rVV10 had the right sign in 8, and was off by 0.39 eV (72%) on average. The references are all one laboratory's, from growth that may not have reached equilibrium, and no compound was checked.", "On our structures, mostly of non-metals, VASP's single points repeated 133 of r²SCAN+rVV10's barriers to 0.008 eV on average (1% of their mean size), and 159 reaction energies to 0.012 eV (1%). A finer k-mesh moved such values by under 0.01 eV on average (under 1%), and by 0.17 eV at most.", "Segregation energies can depend more on the k-mesh than that average, where the dopant gives a carrier. A dopant can also give its carrier to the surface's own states, and its energy then needn't have levelled off by the deep reference's layer.", "Energies are electronic ones, extrapolated to no smearing, with no zero-point, thermal or entropy terms and no spin–orbit coupling. They hold for this slab and coverage, and the slab's size wasn't varied for this case."], "values": [{"quantity": "segregation energy to the top atomic layer", "definition": "The neutral slab's energy with the Be atom there, less that with it in the sixth atomic layer, so it's negative where the shallower site is favoured. There is one Be atom to 158 Å² of the face, so neither state is the dilute bulk's.", "eV": {"r²SCAN+rVV10": 0.28, "HSE06-D3(BJ)": 0.3, "rev-vdW-DF2": 0.44, "RPBE": 0.45}, "agreement": "The slab's 3 methods with dispersion agree on the sign, and span 0.16 eV, or 57% of r²SCAN+rVV10's value. RPBE, without dispersion, has the same sign as r²SCAN+rVV10."}, {"quantity": "segregation energy to the second atomic layer", "definition": "As for the value before, at this site.", "eV": {"r²SCAN+rVV10": 0.13, "HSE06-D3(BJ)": 0.11, "rev-vdW-DF2": 0.17, "RPBE": 0.17}, "agreement": "The slab's 3 methods with dispersion agree on the sign, and span 0.06 eV, or 46% of r²SCAN+rVV10's value. RPBE, without dispersion, has the same sign as r²SCAN+rVV10."}, {"quantity": "segregation energy to the third atomic layer", "definition": "As for the value before, at this site.", "eV": {"r²SCAN+rVV10": 0.01, "HSE06-D3(BJ)": -0.01, "rev-vdW-DF2": 0.03, "RPBE": 0.02}, "agreement": "The slab's 3 methods with dispersion lie on both sides of zero, and span 0.04 eV."}, {"quantity": "segregation energy to the fourth atomic layer", "definition": "As for the value before, at this site.", "eV": {"r²SCAN+rVV10": -0.01, "HSE06-D3(BJ)": -0.02, "rev-vdW-DF2": 0.01, "RPBE": 0.01}, "agreement": "The slab's 3 methods with dispersion lie on both sides of zero, and span 0.03 eV."}], "notes": ["HSE06-D3(BJ)'s values are less sure, since the program warned of the state “Be in the top atomic layer”, the state “Be in the second atomic layer”, the state “Be in the third atomic layer”, the state “Be in the fourth atomic layer” and the state “Be in the sixth atomic layer” (gap may close).", "In HSE06-D3(BJ) the atoms' moments differ much from r²SCAN+rVV10's in the state “Be in the second atomic layer”, the state “Be in the third atomic layer”, the state “Be in the fourth atomic layer” and the state “Be in the sixth atomic layer”."], "states": {"about": "All of these are r²SCAN+rVV10's, unless a key names another method. An atom's number is its place in the cell, and a bonded neighbour is any atom within about 1.3 times the sum of the covalent radii, which at a saddle can be a mere contact. Atoms' moments are Hirshfeld's. A slab's gap and edges are those of the whole thin slab at its k-points, surface states and underside included, so they aren't the material's own. Those points omit Γ, so they can overstate even the slab's gap, and serve only to compare states. The dipole is the whole cell's, and is positive where its positive end is on top.", "each": [{"state": "Be in the top atomic layer", "formula": "BeGa₅₃Sb₅₄H₁₂", "forms_relaxed_by_dft": 1, "bonded_neighbours_Å": {"Be8": "Sb20 2.42, Sb4 2.43, Sb5 2.43"}, "bader_charges_e": {"Be8": 1.46}, "moments_muB": {"cell": 0.98, "Sb5": 0.11}, "gap_eV": {"r²SCAN+rVV10": 0.06, "HSE06-D3(BJ)": 0.13}, "band_edges_from_the_vacuum_eV": {"HSE06-D3(BJ)": {"highest_filled": -5.16, "lowest_empty": -5.02}}, "dipole_e_Å": -0.21, "positions_Å": "Sb4 2.29 4.47 24.83; Sb5 6.34 4.49 24.81; Be8 4.31 5.63 24.12; Sb20 4.32 7.48 22.57"}, {"state": "Be in the second atomic layer", "formula": "BeGa₅₃Sb₅₄H₁₂", "forms_relaxed_by_dft": 1, "bonded_neighbours_Å": {"Be16": "Sb14 2.48, Sb13 2.48, Sb28 2.49, Sb4 2.50"}, "bader_charges_e": {"Be16": 1.45}, "gap_eV": {"r²SCAN+rVV10": 0.0, "HSE06-D3(BJ)": 0.06}, "dipole_e_Å": -0.23, "positions_Å": "Sb4 2.17 4.19 24.75; Sb13 0.16 1.59 22.44; Sb14 4.18 1.59 22.44; Be16 2.17 3.03 22.54; Sb28 2.17 4.41 20.47"}, {"state": "Be in the third atomic layer", "formula": "BeGa₅₃Sb₅₄H₁₂", "forms_relaxed_by_dft": 1, "bonded_neighbours_Å": {"Be32": "Sb44 2.46, Sb20 2.46, Sb29 2.48, Sb28 2.48"}, "bader_charges_e": {"Be32": 1.46}, "gap_eV": {"r²SCAN+rVV10": 0.0, "HSE06-D3(BJ)": 0.05}, "dipole_e_Å": -0.12, "positions_Å": "Sb20 4.33 7.52 22.27; Sb28 2.31 4.61 20.33; Sb29 6.35 4.61 20.33; Be32 4.33 6.04 20.30; Sb44 4.32 7.46 18.28"}, {"state": "Be in the fourth atomic layer", "formula": "BeGa₅₃Sb₅₄H₁₂", "forms_relaxed_by_dft": 1, "bonded_neighbours_Å": {"Be40": "Sb28 2.46, Sb38 2.47, Sb52 2.48, Sb37 2.48"}, "bader_charges_e": {"Be40": 1.47}, "gap_eV": {"r²SCAN+rVV10": 0.0, "HSE06-D3(BJ)": 0.05}, "dipole_e_Å": -0.04, "positions_Å": "Sb28 2.17 4.40 20.18; Sb37 0.15 1.56 18.14; Sb38 4.19 1.56 18.14; Be40 2.17 2.99 18.17; Sb52 2.16 4.40 16.14"}, {"state": "Be in the sixth atomic layer", "formula": "BeGa₅₃Sb₅₄H₁₂", "forms_relaxed_by_dft": 1, "bonded_neighbours_Å": {"Be64": "Sb52 2.47, Sb62 2.47, Sb76 2.47, Sb61 2.48"}, "bader_charges_e": {"Be64": 1.47}, "gap_eV": {"r²SCAN+rVV10": 0.0, "HSE06-D3(BJ)": 0.05}, "dipole_e_Å": 0.12, "positions_Å": "Sb52 2.16 4.40 15.84; Sb61 0.14 1.55 13.84; Sb62 4.18 1.55 13.84; Be64 2.17 2.98 13.83; Sb76 2.16 4.39 11.79"}]}, "run_times": ["r²SCAN+rVV10 relaxation in our DFT code, with the learned potential PET-MAD choosing the steps, 5 runs (120 atoms): 431 to 741 s each on 32 vCPUs (AMD EPYC, Intel Xeon).", "r²SCAN+rVV10 single point in our DFT code, with a search for lower electronic states, 5 runs (120 atoms): 195 to 372 s each on 32 vCPUs (AMD EPYC).", "rev-vdW-DF2 single point in our DFT code, with a search for lower electronic states, 5 runs (120 atoms): 137 to 233 s each on 32 vCPUs (AMD EPYC).", "RPBE single point in our DFT code, with a search for lower electronic states, 5 runs (120 atoms): 118 to 300 s each on 32 vCPUs (AMD EPYC, Intel Xeon).", "HSE06-D3(BJ) single point in our DFT code, with a search for lower electronic states, 5 runs (120 atoms): 1,031 to 1,745 s each on 60 vCPUs (AMD EPYC)."]}